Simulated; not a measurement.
{"formula": "SiC", "space_group": "F-43m", "property": "relaxed structure and ground state", "method": {"name": "LAK", "program": "VASP 6.6.1", "in_general": "The crystal is relaxed with density functional theory in VASP, a plane-wave PAW code, using LAK, a meta-GGA functional, with spin. DFT starts from a learned potential's guess (PET-MAD or PET-OMat) where that lies near the starting structure, and from the starting structure too where the guess goes far. A few collinear magnetic orders are tried wherever a moment survives, and the relaxation keeps the starting symmetry unless such an order lowers it. All this is at 0 K, for perfectly ordered crystals, without zero-point energy, spin–orbit coupling, a Hubbard U or long-range dispersion forces. VASP gives the energies, forces and stresses, and our own optimiser moves the atoms and the cell, with the stress corrected for the finite cutoff."}, "values": {"volume_Å3_per_atom": 10.41, "density_g_per_cm3": 3.2, "formation_energy_eV_per_atom": -0.208, "band_gap_eV": 2.19, "least_direct_gap_eV": 5.52, "magnetic_order": "none"}, "structure": {"cell": {"a": 4.367}, "sites": [["Si", "4a", 0, 0, 0], ["C", "4c", 0.25, 0.25, 0.25]], "relaxed_in": "LAK", "starting_structure": "a measured one from the Crystallography Open Database", "before_relaxation": {"space_group": "F-43m", "cell": {"a": 4.358}, "sites": [["Si", "4a", 0, 0, 0], ["C", "4c", 0.25, 0.25, 0.25]]}}, "measured": ["Measured at an unlisted temperature: a = 4.358 Å (Burdick and Owen, Journal of the American Chemical Society, 1918; COD 1011031). Cells that old were often given in kX units, and so may be 0.2% too short. The relaxed volume is 0.6% larger."], "notes_on_the_results": {"notes": ["Relaxed SiC: space group F-43m, 2 atoms in the primitive cell, 10.41 Å³ per atom, 3.20 g/cm³", "Neighbours: Si has 4 C at 1.89 Å [SiC₄ tetrahedron]. C has 4 Si at 1.89 Å. The shortest Si–Si distance is 3.09 Å.", "Formation energy: −0.208 eV per atom, from Si (space group Fd-3m) and graphite (space group P6_3/mmc).", "Magnetism: no moments survive from a start with parallel spins.", "Band gap (LAK): 2.19 eV, indirect, from Γ to X. The least direct gap is 5.52 eV, at X."]}, "run_times": {"this_calculation": ["VASP, LAK single point, 2 runs (2 atoms): 11 s (6×6×6 k-mesh, spin-polarised, light settings) and 15 s (10×10×10 k-mesh) on 4 vCPUs (AMD EPYC).", "The learned potential PET-OMat, finite-difference Hessian to precondition DFT's relaxation (2 atoms): 8 s on 4 vCPUs (AMD EPYC).", "VASP, LAK relaxation (2 atoms, 6×6×6 k-mesh, 3 steps): 22 s on 4 vCPUs (AMD EPYC).", "VASP, LAK single point with band energies (2 atoms, 432 k-points, bands at 157 k-points): 54 s on 4 vCPUs (AMD EPYC).", "Together these used 7.3 vCPU-minutes."]}}